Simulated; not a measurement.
{"formula": "Ti6ZnSb", "space_group": "P-6m2", "property": "Bader charges", "method": {"name": "r²SCAN, with Bader's analysis of the density", "program": "our DFT code", "known_error": "In our tests on over 100 crystals, our DFT code's and VASP's mean charges of an element differed by 0.01 e in the median, and by about 0.3 e at most, in perchlorates, where our DFT code's match a calculation with all the electrons."}, "notes": ["A Bader charge is not an oxidation state: in a salt it's usually smaller, and in an alloy it also counts how the atoms share the space.", "Our own script averages the atoms' charges, and gives any maximum of the density on a bond between two like atoms of a non-metal or metalloid to those atoms.", "Electrons between the atoms, as in an electride, count as an atom's unless the density has a maximum there.", "The values leave out spin–orbit coupling."], "caution": "The crystal's structure or ground state is in some doubt; see the notes after the results.", "structure": {"cell": {"a": 5.765, "c": 4.703}, "sites": [["Ti", "3j", 0.4998, 0.5002, 0], ["Ti", "3k", 0.8349, 0.1651, 0.5], ["Zn", "1a", 0, 0, 0], ["Sb", "1d", "1/3", "2/3", 0.5]], "relaxed_in": "r²SCAN", "starting_structure": "a calculated one from the Alexandria database"}, "values": {"mean_charges_e": {"Ti": 0.53, "Zn": -1.22, "Sb": -1.98}, "mean_basin_volumes_Å3": {"Ti": 14.4, "Zn": 20.4, "Sb": 28.4}}, "ground_state": {"method": "r²SCAN", "program": "our DFT code", "energy_above_hull_meV_per_atom": 29, "magnetic_order": "antiferromagnetic", "kind_of_order_is_decided_in_this_method": false}, "notes_on_the_results": {"notes": ["The remaining notes are on the crystal's structure and ground state.", "The magnetic order is undecided, since the lowest states are too close to rank with confidence. Only some starts reach its moments, and DFT often gives such a metal moments that the real one lacks, so this one's may not be real."]}, "run_times": {"this_property": ["Our DFT code, r²SCAN single point with Bader charges (16 atoms, 550 k-points, spin-polarised): 10 min on 16 vCPUs (Intel Xeon)."]}}